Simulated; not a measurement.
{"formula": "YPd2Ga3", "space_group": "P6/mmm", "property": "electric field gradients and quadrupole couplings", "method": {"name": "r²SCAN", "program": "our DFT code", "known_error": "In our tests on 74 crystals, 83 quadrupole couplings of various elements lay typically 10% from the measured ones, and within 25% four times in five, though small ones can be far off."}, "notes": ["The gradients are for atoms at rest. Vzz is the tensor's principal value of largest size. A coupling is the size of eQVzz/h, for the isotope's tabulated quadrupole moment Q (Stone, IAEA, INDC(NDS)-0833, 2021).", "The gradient at Pd is what is left of large parts that cancel. In our repeats of gradients over 0.3 × 10²¹ V/m² that passed our other checks, our DFT code's and VASP's sizes differed by over a quarter at 3 of 36 sites of Pd and 12 of 55 of Pt."], "caution": "Some of these results are doubtful; see the notes after them.", "structure": {"cell": {"a": 5.308, "c": 4.245}, "sites": [["Y", "1a", 0, 0, 0], ["Pd", "2c", "1/3", "2/3", 0], ["Ga", "3g", 0.5, 0, 0.5]], "relaxed_in": "r²SCAN", "starting_structure": "a calculated one from the Alexandria database"}, "values": {"sites": {"Y": {"Vzz_1e21_V_per_m2": 7.5, "asymmetry": 0.0}, "Pd": {"Vzz_1e21_V_per_m2": -0.12, "asymmetry": 0.0, "isotope": "105Pd", "quadrupole_coupling_size_MHz": 1.85, "highest_NQR_line_MHz": 0.554}, "Ga": {"Vzz_1e21_V_per_m2": -7.2, "asymmetry": 0.1, "Vzz_axis": "along c", "isotope": "69Ga", "quadrupole_coupling_size_MHz": 29.8, "highest_NQR_line_MHz": 14.9}}}, "ground_state": {"method": "r²SCAN", "program": "our DFT code", "energy_above_hull_meV_per_atom": 7, "magnetic_order": "none"}, "notes_on_the_results": {"notes": ["By Löwdin's projections, Ga's p orbital along the axis of Vzz holds 0.93 electrons, and the two across it 0.73 each on average. These counts move charge from anions to cations, so they compare only between sites with like neighbours, and to about 0.03 electron. In our tests an imbalance of under 0.2 electron followed the gradient poorly.", "At Y and Pd, a coarser mesh of k-points may change the gradient by up to a quarter, or by 0.04 × 10²¹ V/m² where it is small."]}, "run_times": {"this_property": ["Our DFT code, r²SCAN single point with electric field gradients (6 atoms, 4,864 k-points): 10 s on 16 vCPUs (AMD EPYC).", "Our DFT code, r²SCAN single point with electric field gradients (6 atoms, 2,160 k-points): 15 s on 4 vCPUs (AMD EPYC).", "Our DFT code, r²SCAN single point (6 atoms, 1,200 k-points): 18 s on 4 vCPUs (AMD EPYC).", "Together these used 4.9 vCPU-minutes."]}}